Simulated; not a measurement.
{"formula": "Bi7IrBr12", "space_group": "R-3m", "property": "Mössbauer parameters", "of": {"nucleus": "193Ir"}, "method": {"name": "r²SCAN+rVV10", "program": "dft", "known_error": "These runs use's own PAW data, which differ from the ground state's."}, "notes": ["Spin–orbit coupling is left out, which can move the gradients at and beside Bi and Ir. In our tests it moved some heavy elements' by next to nothing, and Bi's in Bi₂Se₃ by over half.", "The remaining notes are on the crystal's structure and ground state.", "Without spin–orbit coupling, the gap in r²SCAN+rVV10 of a compound of Pb, Bi or Po can be far wider than the real one, as it is in PbTe and Bi₂Te₃.", "With spin–orbit coupling a gap in r²SCAN+rVV10 is usually too narrow, so it needn't be nearer the real one than the gap without."], "structure": {"cell": {"a": 14.88, "c": 10.445}, "sites": [["Bi", "3a", 0, 0, 0], ["Bi", "18h", 0.0867, 0.9133, 0.3567], ["Ir", "3b", 0, 0, 0.5], ["Br", "18g", 0.2772, 0, 0.5], ["Br", "18h", 0.0922, 0.9078, 0.8446]], "relaxed_in": "r²SCAN+rVV10", "starting_structure": "a calculated one from the Alexandria database"}, "values": {"sites": {"Ir": {"isomer_shift_mm_per_s": -0.2, "quadrupole_splitting_mm_per_s": -0.11, "Vzz_1e21_V_per_m2": -0.7, "asymmetry": 0, "Vzz_axis": "along c"}}}, "ground_state": {"method": "r²SCAN+rVV10", "program": "dft", "energy_above_hull_meV_per_atom": 7, "magnetic_order": "none"}, "notes_on_the_results": {"notes": ["The parameters are for atoms at rest. Velocities are for the γ ray of 73 keV. The splitting has the sign of eQVzz, for the ground level's tabulated quadrupole moment Q of +751 mb (Stone, IAEA, INDC(NDS)-0833, 2021).", "By Löwdin's projections in the DFT code, Ir's d orbitals hold 8.16 electrons, and dxy + dx²−y² − (dxz + dyz)/2 − dz² is −0.02, with z along the axis of Vzz. These counts move charge from anions to cations, so they compare only between sites with like neighbours, and to about 0.03 electron. A positive imbalance makes Vzz more positive, but uneven p orbitals, which aren't counted, often outweigh it.", "The isomer shift is against Ir metal, from the density at the nucleus by a straight line that is fitted to the measured shifts of 7 sites. So few sites make the known error itself unsure, and five of them are complex ions, which we calculated in salts of our own choice.", "The remaining notes are on the crystal's structure and ground state.", "The crystal's relaxation began in space group R-3 with 20 atoms in the primitive cell, and ended within 0.03 Å of the higher symmetry of space group R-3m."]}, "run_times": {"this_property": ["r²SCAN+rVV10 single point with electric field gradients (20 atoms, 4×4×4 k-mesh): 45 s on 4 vCPUs (Intel Xeon).", "r²SCAN+rVV10 single point (20 atoms, 4×4×4 k-mesh): 27 s on 16 vCPUs (Intel Xeon).", "Together these used 10 vCPU-minutes."]}}